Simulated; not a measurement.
{"formula": "Ag2Au3In2", "space_group": "C2/m", "property": "electric field gradients and quadrupole couplings", "method": {"name": "r²SCAN", "program": "dft", "known_error": "These runs use's own PAW data, which differ from the ground state's."}, "notes": ["The gradients are for atoms at rest. Vzz is the tensor's principal value of largest size. A coupling is the size of eQVzz/h, for the isotope's tabulated quadrupole moment Q (Stone, IAEA, INDC(NDS)-0833, 2021). A site's number counts its element's sites in the structure's order.", "Spin–orbit coupling is left out, which can move the gradients at and beside Au and In. In our tests it moved some heavy elements' by next to nothing, and Bi's in Bi₂Se₃ by over half."], "caution": "Some of these results are doubtful; see the notes after them.", "structure": {"cell": {"a": 12.919, "b": 3.254, "c": 7.148, "beta": 114.52}, "sites": [["Ag", "4i", 0.3877, 0, 0.2126], ["Au", "2a", 0, 0, 0], ["Au", "4i", 0.092, 0, 0.4379], ["In", "4i", 0.3033, 0, 0.7669]], "relaxed_in": "r²SCAN", "starting_structure": "a calculated one from the Alexandria database"}, "values": {"sites": {"Ag": {"Vzz_1e21_V_per_m2": 4.13, "asymmetry": 0.46}, "Au1": {"Vzz_1e21_V_per_m2": -14.1, "asymmetry": 0.48, "Vzz_axis": "towards a neighbouring Au", "isotope": "197Au", "quadrupole_coupling_size_MHz": 187, "highest_NQR_line_MHz": 97.1}, "Au2": {"Vzz_1e21_V_per_m2": -13.3, "asymmetry": 0.75, "Vzz_axis": "towards a neighbouring Au", "isotope": "197Au", "quadrupole_coupling_size_MHz": 176, "highest_NQR_line_MHz": 96.0}, "In": {"Vzz_1e21_V_per_m2": -8.31, "asymmetry": 0.34, "isotope": "115In", "quadrupole_coupling_size_MHz": 155, "highest_NQR_line_MHz": 25.6}}}, "ground_state": {"method": "r²SCAN", "program": "dft", "energy_above_hull_meV_per_atom": 75, "magnetic_order": "none"}, "notes_on_the_results": {"notes": ["By Löwdin's projections in the DFT code, Au1's d orbitals hold 9.71 electrons, and dxy + dx²−y² − (dxz + dyz)/2 − dz² is −0.01, with z along the axis of Vzz; Au2's d orbitals hold 9.72 electrons, and dxy + dx²−y² − (dxz + dyz)/2 − dz² is +0.02, with z along the axis of Vzz. These counts move charge from anions to cations, so they compare only between sites with like neighbours, and to about 0.03 electron. A positive imbalance makes Vzz more positive, but uneven p orbitals, which aren't counted, often outweigh it.", "The gradient at Au1 and Au2 is less sure than the known error says. Those of linear gold(I) were 11 to 38% too small, and those of square-planar gold(III) up to 1.9 mm/s off, most of all where the measured one is near zero.", "At Ag and In, a coarser mesh of k-points may change the gradient by up to a quarter, or by 0.04 × 10²¹ V/m² where it is small."]}, "run_times": {"this_property": ["r²SCAN single point with electric field gradients (7 atoms, 3,240 k-points): 22 s on 16 vCPUs (AMD EPYC).", "r²SCAN single point with electric field gradients on a coarser k-mesh as a check (7 atoms, 1,440 k-points): 94 s on 4 vCPUs (Intel Xeon).", "r²SCAN single point (7 atoms, 756 k-points): 23 s on 16 vCPUs (Intel Xeon).", "Together these used 18 vCPU-minutes."]}}